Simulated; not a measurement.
{"formula": "NbV2Se4", "space_group": "C2/m", "property": "relaxed structure and formation energy", "method": {"name": "r²SCAN", "program": "dft", "known_error": "On compounds other than oxides and halides in our tests, it missed measured formation enthalpies by 0.06 eV per atom and volumes by 1.6% on average. Its competing phases and elements may have used any of our builds. Put on one zero, their energies agreed within 0.13 meV per atom in nine of ten, but about one magnetic run in fifty ended in another state."}, "notes": ["A learned potential took the relaxation's first steps, and DFT finished it. No distortion of lower symmetry was looked for, except any that an order of spins or orbitals brings, so the crystal may be unstable against one.", "The hull is built from a list of measured and predicted phases of these elements, in the same method. Most of those were relaxed by a learned potential and then loosely by DFT, which in a few left the potential's cell as it was.", "In our tests the cohesive energies of 22 transition metals missed by 0.4 eV per atom on average, and a compound carries its elements' errors in proportion.", "A label such as Se1 counts that element's sites, in the structure's order.", "The formation energy is relative to bcc Nb, bcc V and trigonal Se.", "Our list of phases has no other structure of this formula, so none was compared.", "Its gap is called direct or indirect in the zone of the magnetic cell, which is twice as large as the crystal's primitive cell and folds its bands.", "r²SCAN can choose the wrong magnetic order, or give one to a crystal that really has none."], "caution": "Some of these results are doubtful; see the notes after them.", "structure": {"cell": {"a": 13.747, "b": 3.583, "c": 6.404, "beta": 116.27}, "sites": [["Nb", "2a", 0, 0, 0], ["V", "4i", 0.257, 0, 0.292], ["Se", "4i", 0.118, 0, 0.4512], ["Se", "4i", 0.361, 0, 0.0258]], "relaxed_in": "r²SCAN", "before_relaxation": {"source": "a calculated one from the Alexandria database", "space_group": "C2/m", "cell": {"a": 13.801, "b": 3.335, "c": 6.214, "beta": 114.51}, "sites": [["Nb", "2a", 0, 0, 0], ["V", "4i", 0.2543, 0, 0.3242], ["Se", "4i", 0.1105, 0, 0.4576], ["Se", "4i", 0.3553, 0, 0.0239]]}}, "values": {"formation_energy_eV_per_atom": -0.972, "energy_above_hull_meV_per_atom": 104, "cohesive_energy_eV_per_atom": 4.67, "band_gap_eV": 0.19, "gap_is_direct": false, "least_direct_gap_eV": 0.23, "density_g_per_cm3": 6.0, "volume_Å3_per_atom": 20.21, "magnetic_order": "antiferromagnetic", "kind_of_order_is_decided_in_this_method": true, "net_moment_μB_per_formula_unit": 0.0, "dimensions_of_bonding": 3, "is_polar": false, "nearest_neighbours_Å": {"V–Se": 2.52, "Nb–Se": 2.61}, "neighbours": {"Nb": "6 Se (2 at 2.61 and 4 at 2.68 Å) and 2 V at 3.18 Å [NbSe₆ octahedron, angles 84 to 96°]", "V": "6 Se at 2.52 to 2.67 Å, 1 Nb at 3.18 Å and 2 V at 3.29 Å [VSe₆ octahedron, angles 80 to 99°]", "Se1": "3 V (2 at 2.52 and 1 at 2.53 Å) and 1 Nb at 2.61 Å", "Se2": "3 V (2 at 2.66 and 1 at 2.67 Å) and 2 Nb at 2.68 Å"}, "shortest_distances_of_other_pairs_Å": {"Nb–Nb": 3.58}, "lowest_mixture_of_other_formulas": [{"formula": "Nb3VSe6", "space_group": "P6_322", "share_of_atoms": 0.476, "formation_energy_eV_per_atom": -1.104, "structure_is_from": "the Materials Project"}, {"formula": "V3Se4", "space_group": "C2/m", "share_of_atoms": 0.333, "formation_energy_eV_per_atom": -1.047, "structure_is_from": "the Materials Project"}, {"formula": "VSe", "space_group": "P6_3/mmc", "share_of_atoms": 0.191, "formation_energy_eV_per_atom": -1.059, "structure_is_from": "the Materials Project"}], "energy_above_that_mixture_meV_per_atom": 104}, "notes_on_the_results": {"notes": ["Through its 6 Se, Nb shares faces with 2 V, edges with 2 Nb, and corners with 12 V. Through its 6 Se, V shares a face with 1 Nb, edges with 6 V, and corners with 6 Nb.", "In its magnetic order, a distortion strains the crystal by up to 1.2% and shifts atoms by up to 0.04 Å, which is averaged out in the structure that is given. Before that averaging, V has 6 Se at 2.50 to 2.67 Å.", "Calculated moments can open a gap as narrow as this crystal's in one that is really a metal, as r²SCAN's do in TaSe₂, though a real gap may also be wider."]}, "run_times": {"relaxation_and_ground_state": ["The learned potential PET-OMat, first guess at the structure, which DFT may not use (7 atoms): 7 s on 4 vCPUs (AMD EPYC).", "r²SCAN single point, 2 runs (7 atoms): 16 s (384 k-points, light settings) and 24 s (80 k-points, spin-polarised) on 4 vCPUs (Intel Xeon).", "r²SCAN single point, 43 runs (spin-polarised): from 6 s (7 atoms, 432 k-points, light settings) to 60 s (14 atoms, 400 k-points) on 16 vCPUs, summing to 13 min.", "r²SCAN relaxation, 10 runs (spin-polarised): from 12 s (14 atoms, 64 k-points, 6 steps) to 1.8 min (14 atoms, 150 k-points, 9 steps) on 16 vCPUs, summing to 6.5 min.", "r²SCAN single point with band energies, 4 runs (14 atoms, 150 k-points, spin-polarised): from 18 s (bands at 31 k-points) to 55 s (bands at 15 k-points) on 16 vCPUs, summing to 2.3 min.", "Together these used 5.9 vCPU-hours."]}}